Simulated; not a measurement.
{"formula": "SrNiPt2Ga4", "space_group": "R-3m", "property": "electric field gradients and quadrupole couplings", "method": {"name": "r²SCAN", "program": "our DFT code", "known_error": "These runs use's own PAW data, which differ from the ground state's."}, "notes": ["The gradients are for atoms at rest. Vzz is the tensor's principal value of largest size. A coupling is the size of eQVzz/h, for the isotope's tabulated quadrupole moment Q (Stone, IAEA, INDC(NDS)-0833, 2021). A site's number counts its element's sites in the structure's order.", "Spin–orbit coupling is left out, which can move the gradients at and beside Pt. In our tests it moved some heavy elements' by next to nothing, and Bi's in Bi₂Se₃ by over half.", "We haven't compared a gradient at Pt with measurement, so the known error doesn't cover it."], "caution": "Some of these results are doubtful; see the notes after them.", "structure": {"cell": {"a": 4.23, "c": 27.765}, "sites": [["Sr", "3a", 0, 0, 0], ["Ni", "3b", 0, 0, 0.5], ["Pt", "6c", 0, 0, 0.2293], ["Ga", "6c", 0, 0, 0.1357], ["Ga", "6c", 0, 0, 0.4082]], "relaxed_in": "r²SCAN", "starting_structure": "a calculated one from the Alexandria database"}, "values": {"sites": {"Sr": {"Vzz_1e21_V_per_m2": 0.99, "asymmetry": 0.0, "isotope": "87Sr", "quadrupole_coupling_size_MHz": 7.34, "highest_NQR_line_MHz": 1.22}, "Ni": {"Vzz_1e21_V_per_m2": 0.54, "asymmetry": 0.0, "isotope": "61Ni", "quadrupole_coupling_size_MHz": 2.1, "highest_NQR_line_MHz": 1.05}, "Pt": {"Vzz_1e21_V_per_m2": 3.25, "asymmetry": 0.0, "Vzz_axis": "along c (towards a neighbouring Ga)"}, "Ga1": {"Vzz_1e21_V_per_m2": 4.29, "asymmetry": 0.0, "isotope": "69Ga", "quadrupole_coupling_size_MHz": 17.7, "highest_NQR_line_MHz": 8.86}, "Ga2": {"Vzz_1e21_V_per_m2": -1.14, "asymmetry": 0.0, "isotope": "69Ga", "quadrupole_coupling_size_MHz": 4.7, "highest_NQR_line_MHz": 2.35}}}, "ground_state": {"method": "r²SCAN", "program": "our DFT code", "energy_above_hull_meV_per_atom": 107, "magnetic_order": "none"}, "notes_on_the_results": {"notes": ["By Löwdin's projections in our DFT code, Pt's d orbitals hold 9.00 electrons, and dxy + dx²−y² − (dxz + dyz)/2 − dz² is −0.05, with z along the axis of Vzz. These counts move charge from anions to cations, so they compare only between sites with like neighbours, and to about 0.03 electron. A positive imbalance makes Vzz more positive, but uneven p orbitals, which aren't counted, often outweigh it.", "The gradient at Pt is what is left of large parts that cancel.", "The gradient at Ni is less sure than the known error says. In our repeats of gradients over 0.3 × 10²¹ V/m² that passed our other checks, our DFT code's and VASP's sizes differed by over a quarter at 17 of 48 sites of Ni, against 4% of the sites of most other elements.", "At Sr, Ni, Ga1 and Ga2, a coarser mesh of k-points may change the gradient by up to a quarter, or by 0.04 × 10²¹ V/m² where it is small."]}, "run_times": {"this_property": ["Our DFT code, r²SCAN single point with electric field gradients (8 atoms, 3,267 k-points): 75 s on 4 vCPUs (Intel Xeon).", "Our DFT code, r²SCAN single point with electric field gradients on a coarser k-mesh as a check (8 atoms, 1,350 k-points): 56 s on 4 vCPUs (Intel Xeon).", "Our DFT code, r²SCAN single point (8 atoms, 722 k-points): 26 s on 4 vCPUs (Intel Xeon).", "Together these used 10 vCPU-minutes."]}}